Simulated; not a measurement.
{"formula": "Y2RuGe2", "space_group": "C2/m", "property": "relaxed structure and formation energy", "method": {"name": "r²SCAN", "program": "dft", "known_error": "On alloys and other crystals with few anions or none in our tests, it missed measured formation enthalpies by 0.05 eV per atom and volumes by 1.5% on average. Its competing phases and elements may have used any of our builds. Put on one zero, their energies agreed within 0.13 meV per atom in nine of ten, but about one magnetic run in fifty ended in another state."}, "notes": ["A learned potential took the relaxation's first steps, and DFT finished it. No distortion of lower symmetry was looked for, except any that an order of spins or orbitals brings, so the crystal may be unstable against one.", "The hull is built from a list of measured and predicted phases of these elements, in the same method. Most of those were relaxed by a learned potential and then loosely by DFT, which in a few left the potential's cell as it was.", "In our tests the cohesive energies of 22 transition metals missed by 0.4 eV per atom on average, and a compound carries its elements' errors in proportion.", "The states at the Fermi level are averaged over about 0.1 eV.", "A label such as Y1 counts that element's sites, in the structure's order.", "The formation energy is relative to hcp Y (ferromagnetic in r²SCAN, unlike the real metal; the moments lower that metal by about 40 meV per Y atom), hcp Ru and diamond Ge.", "Our list of phases has no other structure of this formula, so none was compared.", "The relaxed crystal is itself among the listed phases, one from the Materials Project."], "caution": "Some of these results are doubtful; see the notes after them.", "values": {"formation_energy_eV_per_atom": -0.878, "energy_above_hull_meV_per_atom": 1, "cohesive_energy_eV_per_atom": 5.34, "band_gap_eV": 0.0, "states_at_fermi_level_per_eV_per_atom": 0.5, "unenhanced_sommerfeld_coefficient_mJ_per_K2_per_mol_of_atoms": 1.17, "density_g_per_cm3": 6.83, "volume_Å3_per_atom": 20.64, "magnetic_order": "ferromagnetic", "kind_of_order_is_decided_in_this_method": false, "net_moment_μB_per_formula_unit": 0.19, "dimensions_of_bonding": 3, "is_polar": false, "nearest_neighbours_Å": {"Ru–Ge": 2.44, "Y–Ge": 2.92}, "neighbours": {"Y1": "7 Ge at 2.94 to 3.43 Å, 4 Ru (1 at 3.07, 2 at 3.14 and 1 at 3.15 Å) and 4 Y (1 at 3.51, 1 at 3.60 and 2 at 3.72 Å)", "Y2": "6 Ge at 2.92 to 3.22 Å, 2 Ru at 3.26 Å and 4 Y (1 at 3.51, 1 at 3.60 and 2 at 3.72 Å)", "Ru": "4 Ge (2 at 2.44, 1 at 2.51 and 1 at 2.62 Å), 6 Y at 3.07 to 3.26 Å and 2 Ru at 3.23 Å", "Ge1": "3 Ru (2 at 2.44 and 1 at 2.51 Å), 1 Ge at 2.79 Å and 5 Y (1 at 2.92, 2 at 3.05 and 2 at 3.15 Å) [1 more Y at 3.43 Å]", "Ge2": "1 Ru at 2.62 Å, 1 Ge at 2.66 Å and 7 Y at 2.94 to 3.22 Å"}, "lowest_mixture_of_other_formulas": [{"formula": "Y3RuGe3", "space_group": "C2/m", "share_of_atoms": 0.7, "formation_energy_eV_per_atom": -0.909, "structure_is_from": "Alexandria"}, {"formula": "YRuGe", "space_group": "I4/mmm", "share_of_atoms": 0.3, "formation_energy_eV_per_atom": -0.809, "structure_is_from": "OQMD"}], "energy_above_that_mixture_meV_per_atom": 1}, "structure": {"cell": {"a": 10.766, "b": 4.279, "c": 10.181, "beta": 118.37}, "sites": [["Y", "4i", 0.0005, 0, 0.1727], ["Y", "4i", 0.1841, 0, 0.6111], ["Ru", "4i", 0.2707, 0, 0.1278], ["Ge", "4i", 0.3532, 0, 0.9353], ["Ge", "4i", 0.4893, 0, 0.6247]], "relaxed_in": "r²SCAN", "before_relaxation": {"source": "a calculated one from the Materials Project", "space_group": "C2/m", "cell": {"a": 10.767, "b": 4.284, "c": 10.181, "beta": 118.4}, "sites": [["Y", "4i", 0, 0, 0.1724], ["Y", "4i", 0.184, 0, 0.6114], ["Ru", "4i", 0.2709, 0, 0.1278], ["Ge", "4i", 0.3533, 0, 0.9351], ["Ge", "4i", 0.489, 0, 0.6244]]}}, "notes_on_the_results": {"notes": ["The magnetic order is undecided, since the lowest states are too close to rank with confidence. DFT often gives a metal weak moments that the real one lacks, so this one's may not be real."]}, "run_times": {"relaxation_and_ground_state": ["The learned potential PET-MAD, first guess at the structure, which DFT may not use (10 atoms): 9 s on 4 vCPUs (Intel Xeon).", "r²SCAN single point, 2 runs (10 atoms): 17 s (240 k-points, light settings) and 21 s (60 k-points, spin-polarised) on 4 vCPUs (AMD EPYC).", "r²SCAN single point, 11 runs: from 11 s (10 atoms, 240 k-points, spin-polarised, light settings) to 3.2 min (20 atoms, 120 k-points, spin-polarised, light settings) on 16 vCPUs (AMD EPYC), summing to 7.8 min.", "r²SCAN relaxation (10 atoms, 240 k-points, spin-polarised, 7 steps): 47 s on 16 vCPUs (AMD EPYC).", "r²SCAN single point with band energies (10 atoms, 480 k-points, bands at 315 k-points, spin-polarised): 47 s on 16 vCPUs (AMD EPYC).", "Together these used 2.5 vCPU-hours."]}}